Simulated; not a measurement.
{"property": "binding of a point defect to a dislocation", "host": "InP", "host_structure": "zinc-blende", "dislocation": "30° Shockley partial", "burgers_vector": "1/6⟨112⟩, 2.41 Å long", "line": "⟨110⟩", "glide_plane": "{111}", "core": "In core", "form": "glide set, with its core atoms paired along the line", "defect": "C in place of In", "series": ["Substitutes for In, and its vacancy, at the 30° Shockley partial (In core) in InP, by defect", "C in place of In at the dislocations of InP, by dislocation"], "definition": "The defect's energy in the perfect crystal less that at its best place found at the core, each over the same cell without it, so that a positive value means attraction. The defect is defined by the atoms added and removed, and may take any shape. The main value has the Fermi level 65% of the way up each method's own gap, which is about as near to the middle as the clean cores stay neutral in HSE06, and on each side the charge that HSE06 makes stable there, among those found. The cores' own bands keep their filling. The guest has left its site and is bonded to In, as when it changes places with a neighbour, both at the core and in the perfect crystal. No start had the guest and that neighbour far apart, which may be lower still.", "cell": "A periodic cell of 576 atoms, 16.7 Å long along the line, has two straight dislocations of opposite sign, joined by a ribbon of intrinsic stacking fault. Each lies 20 Å from the nearest other, and the cell was strained to cancel its mean stress, except along the line. The two cores are chemically unlike, and can carry opposite charges, which shifts each one's electrostatic potential. One dislocation takes the defect.", "method": "Plane-wave PAW DFT in our DFT code, at 0 K, with no vibrations or spin–orbit coupling. Every run has a cutoff of 330 eV (the middle of its fade, and below the program's default for many elements) and Gaussian smearing of 0.01 eV. r²SCAN relaxed the structures, at its own lattice. The values in HSE06 and a dielectric-dependent r²SCAN hybrid (10.3% exact exchange, which is 1/ε∞ in r²SCAN) are single points on those. Each supercell's energy follows our DFT code's search for lower electronic states, magnetic ones included. The reference is a perfect supercell of 576 atoms with the same length along the line. Forces are under 0.02 eV/Å, at the k-point (¼, ¼, ¼). Charged cells have Kumagai and Oba's correction, with r²SCAN's static permittivity (a mean of 12.7), and the two cells are aligned by the potential at the atoms farthest from the cores. A charge counts only where our own test finds its carriers bound to the defect, and not spread through the cell or along a core. A carrier that only a hybrid's own relaxation would trap is missed.", "search": "At the core the learned potential PET-MAD made 62 relaxations, from unlike sites and from random leaps. At each charge of the main search another learned potential relaxed 42 starts. DFT relaxed 39 structures: the lowest of those and some sites picked for their strain or bonding, and at other charges its own lowest and some with a bond opened, and some in which the guest had changed places with a neighbour, on selected bonds only. The perfect crystal was searched likewise, with 15 in DFT, some from such a change of places.", "known_errors": "This kind of calculation missed its small check against measurements. In Si, r²SCAN binds neutral O 44% and neutral B 90% more strongly than measured, and neutral Au 53% more weakly, though measurements average over sites. A weaker check of sites, mostly against images of nitride alloys, passed with 9 of 10: in eight cases in GaN, AlN and diamond (four from one experiment) r²SCAN puts the solute on the observed side of the core, as its size alone would, and in GaN it picks the dislocation that gathers more Al, but not the one that gathers more Mg. Binding energies in other hosts, and the charge levels, are unchecked. In 15 repeats, a cell with 1.8 times the atoms changed r²SCAN's binding by 0.025 eV (3%) on average, and by up to 0.08 eV (20%) for a charged dopant in GaAs. In 5, a longer line changed it by 0.016 eV (1%) on average. In 29 random cases, two searches from different seeds, one twice as wide and neither with exchanges of atoms, gave main values within 0.05 eV in 25. For a vacancy and an interstitial in SiC they differed by 0.6 and 0.7 eV (19 and 66%). In 6 cases the energy at some charge differed by over 0.1 eV, so the other charges and the levels are less sure. On 67 bindings in 14 semiconductors, r²SCAN in VASP differed by 0.024 eV (2%) on average, and at most by 0.18 eV (43%), for Cu in InP. That leaves out five in which VASP ended in another spin state, and those in which it gave no value. In 58 tests of r²SCAN, PBEsol and RPBE on small cells, these settings gave forces within 0.5% of those at 600 eV with the default cores.", "doubts": ["A charged defect's binding here includes the electrostatic potential of a charged line, which depends on the distance to the other core, and in a real crystal on its screening."], "charge": {"at_the_core": 1, "in_the_perfect_crystal": 1}, "binding_energy_eV": {"r²SCAN": 1.78, "HSE06": 1.84, "dielectric-dependent r²SCAN hybrid": 1.85}, "agreement": "All find attraction. They span 0.07 eV, or 4% of their mean size.", "by_charge": {"+3": {"r²SCAN at the core": "1 P + 3 In at 1.80–2.32 Å, 0.0 μB, but not stable while the clean core is neutral, so the core itself may hold these carriers", "r²SCAN in the perfect crystal": "not calculated"}, "+2": {"r²SCAN at the core": "1 P + 3 In at 1.80–2.31 Å, 1.0 μB, but not stable while the clean core is neutral, so the core itself may hold these carriers", "r²SCAN in the perfect crystal": "not calculated"}, "+1": {"r²SCAN at the core": "1 P + 3 In at 1.80–2.31 Å, 0.0 μB", "r²SCAN in the perfect crystal": "1 P + 3 In at 1.79–2.36 Å, 0.0 μB", "binding_eV": {"r²SCAN": 1.78, "HSE06": 1.84}}, "0": {"r²SCAN at the core": "1 P + 3 In at 1.81–2.32 Å, 1.0 μB, but not stable while the clean core is neutral, so the core itself may hold these carriers", "r²SCAN in the perfect crystal": "3 P at 1.86 Å, 1.0 μB"}, "−1": {"r²SCAN at the core": "2 P + 1 In at 1.76–2.23 Å, 0.0 μB, but not stable while the clean core is neutral, so the core itself may hold these carriers", "r²SCAN in the perfect crystal": "3 P at 1.83 Å, 0.0 μB"}, "−2": {"r²SCAN at the core": "not calculated", "r²SCAN in the perfect crystal": "leaves electrons in a band"}, "−3": {"r²SCAN at the core": "not calculated", "r²SCAN in the perfect crystal": "leaves electrons in a band"}}, "charge_levels": {"about": "Transitions between the charges that count, in eV above the perfect crystal's valence edge, so with no shallow, hydrogen-like ones. HSE06 has only the charges that r²SCAN makes stable, or nearly so, in or near its gap, at the core or in the crystal. The core's are given only within the window in which the clean core stays neutral, as judged by the clean array's bands and by opening a bond to trap two carriers.", "r²SCAN": {"crystal's_gap": 1.03, "in_the_perfect_crystal": {"+1/0": 0.95}, "window": [0.56, 1.01], "at_the_core": "none found", "binding_eV_with_the_Fermi_level_at_the_window's_ends": [1.78, 1.72]}, "HSE06": {"crystal's_gap": 1.36, "in_the_perfect_crystal": {"+1/0": 1.19, "0/−1": 1.28}, "window": [0.83, 1.33], "at_the_core": "none found", "binding_eV_with_the_Fermi_level_at_the_window's_ends": [1.84, 1.66]}}, "by_place": {"about": "r²SCAN's binding at each unlike place that it relaxed, with the charge +1 there and in the perfect crystal. In the crystal the guest has changed places with a neighbour, so a place where it has kept its site is omitted, unless that is the best. Where the guest has left its site, x and y are its own, and the volume is that site's.", "columns": ["x from the core's middle (Å)", "y", "the clean site's volume (% over the crystal's)", "nearest atoms", "binding (eV)"], "rows": [[0.1, 2.9, 5.0, "1 P + 3 In at 1.80–2.31 Å", 1.78], [0.1, 2.9, 4.2, "1 P + 3 In at 1.81–2.31 Å", 1.72], [-1.8, -0.1, 5.0, "1 P + 3 In at 1.80–2.35 Å", 1.68], [2.0, -0.1, 4.2, "1 P + 3 In at 1.80–2.36 Å", 1.6], [-1.7, -0.1, 4.2, "1 P + 3 In at 1.84–2.35 Å", 1.33], [1.9, -0.1, 5.0, "1 P + 3 In at 1.84–2.37 Å", 1.3], [-0.1, 3.4, -1.8, "1 P + 3 In at 1.77–2.39 Å", 0.65]]}, "structures_in_r²SCAN": {"about": "Of the main states. Atoms are given in Å from the guest, with z along the line, and at the core y normal to {111}. The crystal's nearest neighbours are 2.56 Å apart. A Löwdin charge depends on its basis, and suits only a comparison of the two places.", "clean_core": {"period_ang": 8.35, "in_8.35_ang_of_line": {"rings_of_3_4_5_or_7_atoms": {"5": 3}, "atoms_without_their_four_usual_neighbours": {"In bonded to 1 In and 3 P": 2}}, "shortest_and_longest_bonds_ang": {"In–P": [2.51, 2.65], "In–In": [2.8, 2.8]}, "least_and_greatest_bond_angle_deg": [89, 128]}, "at_the_core": {"ang_from_the_core's_middle": 2.9, "side": "the extra half-plane's (compressed)", "clean_site's_Voronoi_volume_percent_over_the_crystal's": 5.0, "clean_site's_neighbours": {"In": 1, "P": 3}, "electron's_potential_energy_at_the_clean_site_over_the_far_atoms'_eV": 0.58, "nearest_atoms": "1 P + 3 In at 1.80–2.31 Å", "ang_off_its_site": 2.2, "host_atoms_that_moved_over_0.3_bonds": 1, "Lowdin_charge_e": -0.81, "moment_added_to_the_cell_muB": 0.0, "charge_correction_eV": 0.06, "shape": "The guest has left its site and is bonded to In, as when it changes places with a neighbour. The clean site is the one that it has left.", "atoms": ["C 0.00 0.00 0.00", "P 0.05 -1.73 0.52", "In -0.97 0.84 -1.89", "In -1.04 1.05 1.78", "In 2.11 0.91 -0.19", "P 1.80 -2.97 -0.40", "P -1.86 -2.95 0.21", "P 3.54 0.20 1.80", "P -3.45 0.24 -1.97", "In 0.09 -2.07 3.44", "P 0.04 0.37 4.00", "P -3.45 0.23 2.16", "P 3.49 0.24 -2.30", "P 0.04 0.28 -4.20", "P -1.12 3.46 -2.11", "P 2.38 3.50 -0.21", "P -1.14 3.59 1.96", "In -3.24 -2.28 -1.92", "In 3.41 -2.34 1.57"]}, "in_the_perfect_crystal": {"nearest_atoms": "1 P + 3 In at 1.79–2.36 Å", "ang_off_its_site": 2.15, "host_atoms_that_moved_over_0.3_bonds": 1, "Lowdin_charge_e": -0.81, "moment_added_to_the_cell_muB": 0.0, "charge_correction_eV": 0.06, "shape": "The guest has left its site and is bonded to In, as when it changes places with a neighbour.", "atoms": ["C 0.00 0.00 0.00", "P 0.00 -1.79 0.00", "In 2.13 1.02 0.00", "In -1.06 1.02 1.85", "In -1.06 1.02 -1.85", "P -2.08 -2.80 0.00", "P 1.04 -2.79 1.81", "P 1.04 -2.79 -1.81", "P -3.56 0.43 2.06", "P -3.56 0.43 -2.06", "P 3.56 0.43 -2.06", "P 3.56 0.43 2.06", "P 0.00 0.43 4.12", "P 0.00 0.43 -4.12", "P -1.16 3.64 2.02", "P -1.16 3.64 -2.02", "P 2.34 3.64 0.00"]}}, "run_times": ["r²SCAN relaxation of the host alone in the dipole's cell, with a search for lower electronic states, in our DFT code (576 atoms): 53 s on one H100.", "a search of a defect's sites and shapes, with the learned potential PET-MAD, 2 runs (576 atoms): 315 to 377 s each on 16 vCPUs (AMD EPYC, Intel Xeon).", "r²SCAN relaxation of the defect in the dipole's cell, with a search for lower electronic states, in our DFT code, 39 runs (576 atoms): 50 to 283 s each on one H100.", "relaxations with a learned potential, and not DFT, 11 runs (576 atoms): 3 to 11 s each on one shared H100.", "r²SCAN relaxation of the host after the guest has left, in the dipole's cell, with a search for lower electronic states, in our DFT code, 5 runs (576 atoms): 57 to 65 s each on one H100.", "HSE06 single point of the defect in the dipole's cell, with a search for lower electronic states, in our DFT code, 5 runs (576 atoms): 116 to 149 s each on one H100.", "HSE06 single point of the host alone in the dipole's cell, with a search for lower electronic states, in our DFT code (576 atoms): 116 s on one H100.", "r²SCAN relaxation of carriers that the clean core traps, in the dipole's cell, with a search for lower electronic states, in our DFT code, 2 runs (576 atoms): 49 to 128 s each on one H200.", "HSE06 single point of carriers that the clean core traps, in the dipole's cell, with a search for lower electronic states, in our DFT code (576 atoms): 108 s on one H200.", "dielectric-dependent r²SCAN hybrid single point of the defect in the dipole's cell, with a search for lower electronic states, in our DFT code (576 atoms): 150 s on one H100.", "dielectric-dependent r²SCAN hybrid single point of the host alone in the dipole's cell, with a search for lower electronic states, in our DFT code (576 atoms): 146 s on one H200.", "r²SCAN relaxation of the host alone in the perfect supercell, with a search for lower electronic states, in our DFT code (576 atoms): 46 s on one H100.", "r²SCAN relaxation of the defect in the perfect supercell, with a search for lower electronic states, in our DFT code, 9 runs (576 atoms): 52 to 161 s each on one H200.", "r²SCAN relaxation of the defect in the perfect supercell, with a search for lower electronic states, in our DFT code, 6 runs (576 atoms): 52 to 140 s each on one H100.", "HSE06 single point of the defect in the perfect supercell, with a search for lower electronic states, in our DFT code (576 atoms): 132 s on one H100.", "HSE06 single point of the host alone in the perfect supercell, with a search for lower electronic states, in our DFT code (576 atoms): 111 s on one H200.", "HSE06 single point of the defect in the perfect supercell, with a search for lower electronic states, in our DFT code, 2 runs (576 atoms): 122 s each on one H200.", "dielectric-dependent r²SCAN hybrid single point of the defect in the perfect supercell, with a search for lower electronic states, in our DFT code (576 atoms): 165 s on one H100.", "dielectric-dependent r²SCAN hybrid single point of the host alone in the perfect supercell, with a search for lower electronic states, in our DFT code (576 atoms): 148 s on one H200."]}